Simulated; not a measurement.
{"formula": "Sn3O4", "space_group": "P4_2/mbc", "property": "refractive index and optical absorption", "method": {"name": "r²SCAN by independent particles, moved to HSE06's gap, without excitons, local fields, phonons or spin–orbit coupling", "program": "dft", "known_error": "In our tests on 54 crystals with direct gaps over 1.2 eV, it missed the refractive index measured below the gap by 3% on average, while Abbe numbers were about a quarter too high, and absorption near the edge was often only half the measured."}, "notes": ["The onsets share the error of HSE06's gap. In our tests on 31 oxides and halides of Zn, Cd, Ga, In, Ge, Sn or Sb, HSE06's gap was nearly always narrower than the measured one, by 0.55 eV on average.", "The remaining notes are on the crystal's structure and ground state.", "The gap in r²SCAN is typically 20 to 30% too narrow, by our tests."], "structure": {"cell": {"a": 8.679, "c": 6.221}, "sites": [["Sn", "4d", 0, 0.5, 0.25], ["Sn", "8h", 0.1482, 0.1657, 0], ["O", "8g", 0.3314, 0.8314, 0.25], ["O", "8h", 0.1002, 0.6245, 0]], "relaxed_in": "r²SCAN", "starting_structure": "a guess, made by putting other elements into another crystal's structure, and relaxing or resizing it with learned potentials"}, "values": {"refractive_index_at_long_wavelengths": 2.23, "electronic_permittivity": 4.96, "refractive_index_at_589_nm": 2.4, "refractive_index_at_589_nm_by_polarisation": {"across c": 2.38, "along c": 2.42}, "birefringence_at_long_wavelengths": 0.048, "birefringence_at_589_nm": 0.034, "abbe_number": null, "onset_of_direct_absorption_at_1_per_μm_eV": 2.46, "onset_above_band_gap_eV": 0.1, "onset_of_direct_absorption_at_10_per_μm_eV": 3.09, "direct_absorption_at_589_nm_per_μm": 0, "efficiency_of_an_ideal_solar_cell_0.5_μm_thick_by_direct_absorption_percent": 12.3}, "ground_state": {"method": "r²SCAN", "program": "dft", "energy_above_hull_meV_per_atom": 38, "magnetic_order": "none"}, "notes_on_the_results": {"notes": ["Every transition is moved up by 0.50 eV, which makes the least direct gap 2.44 eV, as in HSE06. The band gap in HSE06 is 2.36 eV, and without phonons nothing is absorbed between the two.", "The transition across r²SCAN's least direct gap, at Γ, is allowed: its Kane energy 2|p|²/m is 2.88 eV, as a mean over polarisations (4.3 across c and 0.00 along c). That is summed over the 2 transitions within about 0.03 eV of the lowest.", "Some polarisation reaches 1 per μm at 2.45 eV, and at 2.84 eV all of them do, a spread of 0.40 eV. By axis, it is first reached at 2.45 eV across c and 2.84 eV along c.", "Up to 9 eV, the mean ε₂, smoothed, has peaks of 6.7 at 4.3 eV, 5.0 at 5.4 eV and 4.6 at 6.8 eV.", "The mean index rises by 0.2072 from 656 to 486 nm, for an Abbe number of 6.7, which doesn't count, since the crystal absorbs at or near those wavelengths.", "Sunlight (AM1.5G) offers 8.1 mA/cm² above the band gap of 2.36 eV, of which a film 500 nm thick on a mirror, with no reflection at its front, absorbs 6.5 by direct transitions. With only the radiative loss of a perfect absorber with that gap, a film's efficiency would be 12.3%.", "The remaining notes are on the crystal's structure and ground state.", "The crystal's relaxation began in space group Pbam with 28 atoms in the primitive cell, and ended within 0.03 Å of the higher symmetry of space group P4_2/mbc."]}, "run_times": {"this_property": ["HSE06 single point with band energies (28 atoms, 36 k-points, bands at 5 k-points): 44 s on 32 vCPUs (AMD EPYC).", "r²SCAN single point with independent-particle optics, 2 runs (28 atoms, 54 k-points): 27 s (1 k-point for the optics, 42 empty bands) and 15 min (95 empty bands) on 4 vCPUs (AMD EPYC).", "Together these used 87 vCPU-minutes."]}}